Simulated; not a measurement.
{"formula": "CdZn2S3", "space_group": "Cc", "property": "point defect", "of": {"defect": "Li on Cd's site"}, "method": {"name": "DD-RSH-CAM supercell at one k-point, with the atoms held where r²SCAN left them after a search in PBEsol, and corrected for its size", "program": "VASP 6.6.1, with our DFT code for the band gap and the permittivities, and pydefect 0.10.1 for the correction", "known_error": "Four deep acceptors' levels were 0.4 to 1.2 eV deeper than measured."}, "notes": ["Charges from +1 to −1 were calculated, in a supercell of 48 atoms whose images lie 10.3 Å apart. There, at one mean-value k-point, away from Γ, VASP relaxed ten defect structures with PBEsol, and then, with r²SCAN, the best at each charge that the defect held. A relaxation stops, often at its first step in the second functional, once it is predicted to gain under 4 meV more in the first or 8 meV in the second, and that gain is counted. One that runs out of steps may have up to 50 meV left. The size correction (after Kumagai and Oba) uses a static permittivity of 8.8 to 8.9 by axis.", "This Li has no valence electron left to give once the defect's charge is −1, so at +1 the further holes are on the host's atoms. Only the nearest neighbours are listed, so longer bonds may be left out.", "The remaining notes are on the crystal's structure and ground state.", "The gap in r²SCAN is typically 20 to 30% too narrow, by our tests."], "values": {"host_band_gap_eV": 3.47, "stable_charges": [1, -1], "transition_levels": [{"charges": "+1/-1", "above_valence_band_eV": 0.7, "below_conduction_band_eV": 2.76}]}, "structure": {"cell": {"a": 6.787, "b": 11.804, "c": 6.76, "beta": 109.08}, "sites": [["Cd", "4a", 0, 0.0869, 0], ["Zn", "4a", 0.0004, 0.417, 0.0028], ["Zn", "4a", 0.0017, 0.2547, 0.5038], ["S", "4a", 0.1053, 0.4185, 0.3696], ["S", "4a", 0.1357, 0.2625, 0.8717], ["S", "4a", 0.1386, 0.0947, 0.3946]], "relaxed_in": "r²SCAN", "starting_structure": "a calculated one from the Alexandria database"}, "ground_state": {"method": "r²SCAN", "program": "our DFT code", "energy_above_hull_meV_per_atom": 10, "magnetic_order": "none"}, "notes_on_the_results": {"notes": ["VASP then ran DD-RSH-CAM on three of the defect's structures and on the perfect cell, with the atoms held. Those are the states that were stable in r²SCAN or might become so, and the hybrid hasn't tested any other charge. The valence-band top is the perfect cell's highest level, moved by r²SCAN's step from its k-point to the true top, and the gap of 3.5 eV is DD-RSH-CAM's by our DFT code. DD-RSH-CAM's share of exact exchange falls from 100% at short range to 18% at long range, which is the inverse of the crystal's electronic permittivity, and is half way between at 0.4 Å.", "As the Fermi level rises through the gap, the defect's charge goes from +1 to −1. (+1/−1) lies 0.70 eV above the valence-band top and 2.76 eV below the conduction-band bottom. It takes more than one electron at once (negative U), and there the charge 0 lies 0.53 eV higher.", "Counting from the valence-band top, the study from r²SCAN's energies, in HSE06's gap of 2.8 eV, has (+1/−1) at 0.24 eV. That puts (+1/−1) 2.58 eV below HSE06's conduction-band bottom.", "At a charge of −1, it has 4 S at 2.41 to 2.45 Å, where Cd had 4 S at 2.53 Å. At a charge of +1, it has 4 S at 2.32 to 2.43 Å, where Cd had 4 S at 2.53 Å, and lies 0.4 Å off the site, and 2 S atoms have moved 0.9 to 1.1 Å off their sites, and two S have formed a bond of 2.13 Å."]}, "run_times": {"this_property": ["Our DFT code, r²SCAN DFPT permittivity and Born charges with their ground state (12 atoms, 4×4×4 k-mesh, further k-points of its own for the field's response): 38 s on 16 vCPUs (AMD EPYC).", "Our DFT code, RPA@r²SCAN dielectric matrix at one q-point with its ground state (12 atoms, 3 k-points, 1,068 empty bands, 150 eV screening cutoff): 36 s on 16 vCPUs (AMD EPYC).", "Our DFT code, DD-RSH-CAM single point (12 atoms, 36 k-points): 40 s on 16 vCPUs (AMD EPYC).", "Our DFT code, r²SCAN single point (12 atoms, 36 k-points): 7 s on 4 vCPUs (AMD EPYC 9R45).", "Our DFT code, HSE06 single point (12 atoms, 36 k-points): 59 s on 16 vCPUs (AMD EPYC).", "Our DFT code, r²SCAN single point with band energies (12 atoms, 80 k-points, bands at 4 k-points): 21 s on 4 vCPUs (AMD EPYC).", "Our DFT code, r²SCAN DFPT Γ-point phonons, permittivity and Born charges with their ground state (12 atoms, 4×4×4 k-mesh, further k-points of its own for the field's response): 87 s on 16 vCPUs (AMD EPYC).", "pydefect, finite-size charge corrections, 14 runs: 2 to 3 s each on 4 vCPUs, summing to 31 s.", "Its runs, timed or not, include those on the perfect crystal, and the semilocal search for the defect's structures."]}}